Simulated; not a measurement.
{"material": "amorphous Ni₅₃Ir₂₉N₁₃Si₅", "family": "amorphous metals", "design": {"base": "Ni", "second": "N", "second_percent": 13, "third": "Si", "third_percent": 5, "fourth": "Ir", "fourth_percent": 29}, "nominal_atomic_percent": {"Ir": 29.0, "N": 13.0, "Ni": 53.0, "Si": 5.0}, "method": "One cell of this glass, which learned potentials quenched from the melt and DFT then relaxed. One cell's values scatter about the glass's. Where there is nitrogen, springs keep its atoms from pairing while a cell is hot, so a real melt might lose that nitrogen as gas. So fast a quench leaves more disorder than a real glass has, and the composition may really crystallise or unmix. VASP then calculated the cells in r²SCAN at one k-point, without spin. A cell counts as relaxed if no force is over 0.15 eV/Å. For the moduli, our DFT code relaxed the atoms of this cell further, to a tolerance of 0.01 eV/Å, in r²SCAN at one k-point, at VASP's volume and with spin treated as in VASP. No atom moved by more than 0.05 Å. Our DFT code then relaxed the atoms again under each of six strains, at ±1%. A cell gives no moduli if an atom then moves by over 0.15 Å. One k-point is coarse for a metal, so a finer mesh could move the moduli either way. The moduli are Voigt's averages, an upper bound. Neighbours are counted within the mean of their solid-angle shells (but within 0.4 Å of the sum of their covalent radii for a pair with N), and their means are over the atoms. The mean bond length averages each kind of bond's median. The formation energy is from the elements' crystals and molecules, whose runs had their own cutoff and k-meshes, with no correction.", "check_against_measurements": {"summary": "Against measurements on amorphous metals, this method's mean error, and its root-mean-square error in a change, were: density 3% high and 9% (31 cases); Young's modulus 9% low and 17% (58 cases, and 2 with no value). Over amorphous materials of all sorts, they were 1% high and 2% for 50 bond lengths, and 1% high and 13% for 53 coordination numbers. No formation energy or thermal conductivity was compared. Magnetisations were compared almost only for alloys rich in Fe, Co and Ni. The spins start parallel, so a dilute alloy can keep a moment here and really be no ferromagnet, as Co₄₅Y₅₅ did, with 0.12 T. Moduli for which DFT relaxed the atoms under strain, as here, weren't compared with measurements. In those that were, a learned potential proposed how the atoms shift, which relaxes them less fully, and so gives stiffer values. So this record's method is probably further below measured moduli, on average, than that comparison shows.", "properties": {"density": {"bar": "missed, with an error in a change of 9%, against a bar of 5.5% and 80% for predicting no change", "least_change_taken_as_resolved": "10%"}, "Young's modulus": {"bar": "unchecked", "least_change_taken_as_resolved": "22%"}}}, "atoms_in_the_cell": {"Ir": 29, "N": 13, "Ni": 53, "Si": 5}, "density_g_per_cm3": 12.724, "youngs_modulus_gpa": 105.083, "mean_coordination": 10.9, "mean_bond_length_angstrom": 2.509, "formation_energy_ev_per_atom": 0.145, "bulk_modulus_gpa": 212.329, "shear_modulus_gpa": 37.066, "failures": [], "structure_from_the_learned_potential": {"cubic_cell_side_angstrom": 10.565, "positions_angstrom": {"Ir": [[2.963, 1.391, 2.839], [7.018, 9.84, 3.494], [3.694, 4.978, 8.32], [2.58, 3.432, 10.355], [8.347, 0.015, 6.971], [9.081, 1.202, 0.457], [4.718, 9.865, 1.923], [4.246, 1.101, 6.294], [5.206, 6.313, 2.746], [9.503, 4.094, 3.587], [0.372, 10.478, 6.294], [0.452, 7.482, 1.729], [0.539, 0.75, 3.699], [4.529, 5.386, 0.171], [5.41, 9.866, 9.925], [6.178, 0.956, 7.986], [10.562, 3.126, 9.98], [7.427, 7.619, 2.029], [5.56, 6.819, 8.859], [1.826, 0.961, 9.695], [9.506, 9.661, 2.205], [7.038, 1.336, 5.197], [7.613, 3.809, 5.397], [1.17, 8.679, 3.974], [0.384, 2.211, 7.613], [1.996, 5.989, 10.235], [9.173, 7.758, 4.048], [4.02, 1.214, 0.418], [1.945, 1.903, 5.647]], "N": [[1.913, 5.14, 3.265], [2.139, 7.525, 0.747], [6.664, 2.649, 8.927], [4.297, 2.79, 2.981], [7.918, 4.836, 7.001], [1.53, 7.711, 7.387], [10.413, 2.458, 2.912], [0.176, 5.323, 7.082], [4.529, 4.681, 6.62], [2.806, 10.004, 8.916], [7.634, 2.346, 1.534], [5.908, 4.901, 1.522], [4.735, 6.982, 4.669]], "Ni": [[5.385, 5.311, 5.169], [10.047, 0.337, 8.761], [8.659, 1.626, 3.014], [9.389, 4.458, 8.068], [0.549, 6.068, 4.05], [7.038, 3.811, 2.637], [3.077, 4.123, 5.774], [5.349, 2.919, 4.381], [3.105, 7.42, 8.319], [9.466, 2.006, 5.609], [0.091, 7.96, 6.155], [9.406, 8.062, 10.518], [0.217, 6.743, 8.388], [0.449, 4.046, 5.803], [2.565, 8.562, 6.098], [1.271, 4.467, 8.288], [5.148, 7.744, 0.681], [4.925, 0.436, 4.102], [9.079, 10.219, 4.68], [4.907, 3.267, 1.36], [7.001, 6.404, 6.773], [9.943, 5.577, 10.401], [6.627, 1.679, 10.552], [4.297, 8.707, 4.217], [7.189, 5.613, 0.344], [5.471, 3.197, 6.861], [3.116, 7.968, 2.187], [7.217, 10.007, 1.105], [1.399, 3.383, 3.637], [2.913, 2.542, 7.884], [6.759, 8.701, 7.884], [6.558, 7.711, 4.676], [3.568, 4.388, 3.328], [5.939, 9.764, 5.926], [7.915, 10.172, 9.446], [4.831, 7.564, 6.484], [8.72, 3.757, 0.913], [1.665, 10.009, 1.764], [4.916, 2.99, 9.383], [2.972, 8.957, 10.417], [8.237, 6.628, 8.867], [9.376, 8.652, 8.173], [4.15, 9.669, 7.764], [1.755, 6.111, 6.418], [2.948, 6.522, 4.243], [1.242, 9.191, 8.482], [0.852, 2.012, 1.428], [6.887, 4.461, 8.533], [9.284, 5.861, 5.955], [7.621, 5.778, 3.877], [8.453, 2.237, 8.719], [6.246, 1.431, 2.362], [0.944, 4.865, 1.705]], "Si": [[0.122, 9.982, 0.11], [2.727, 10.388, 4.694], [8.286, 8.272, 6.183], [9.138, 5.887, 1.978], [7.165, 8.098, 10.212]]}}, "structure_relaxed_by_dft": {"cubic_cell_side_angstrom": 10.554, "positions_angstrom": {"Ir": [[2.931, 1.388, 2.787], [6.986, 9.814, 3.466], [3.699, 4.897, 8.323], [2.587, 3.369, 10.442], [8.294, 10.536, 6.928], [9.107, 1.277, 0.424], [4.707, 9.847, 1.893], [4.225, 1.125, 6.294], [5.188, 6.331, 2.74], [9.48, 4.072, 3.709], [0.38, 10.497, 6.299], [0.464, 7.449, 1.711], [0.555, 0.693, 3.69], [4.58, 5.316, 0.189], [5.407, 9.843, 9.883], [6.15, 0.968, 7.981], [0.025, 3.205, 10.005], [7.424, 7.588, 2.0], [5.511, 6.834, 8.84], [1.765, 0.883, 9.787], [9.486, 9.649, 2.196], [7.045, 1.36, 5.152], [7.577, 3.831, 5.46], [1.248, 8.626, 3.905], [0.373, 2.227, 7.651], [2.068, 5.921, 10.202], [9.222, 7.758, 4.005], [4.079, 1.221, 0.415], [1.948, 1.913, 5.69]], "N": [[1.955, 5.156, 3.204], [2.1, 7.532, 0.63], [6.682, 2.649, 8.899], [4.316, 2.726, 2.995], [7.872, 4.844, 7.077], [1.534, 7.694, 7.375], [10.397, 2.447, 3.038], [0.145, 5.335, 7.091], [4.45, 4.73, 6.577], [2.784, 10.002, 8.88], [7.682, 2.345, 1.518], [5.966, 4.891, 1.572], [4.733, 7.016, 4.638]], "Ni": [[5.368, 5.336, 5.156], [10.026, 0.3, 8.681], [8.669, 1.584, 3.028], [9.372, 4.44, 8.104], [0.58, 6.017, 4.032], [7.049, 3.782, 2.717], [3.041, 4.17, 5.657], [5.38, 2.973, 4.376], [3.112, 7.391, 8.302], [9.433, 2.014, 5.669], [0.083, 7.982, 6.138], [9.334, 8.027, 10.527], [0.219, 6.725, 8.401], [0.479, 4.042, 5.821], [2.544, 8.544, 6.077], [1.29, 4.459, 8.241], [5.135, 7.728, 0.707], [4.906, 0.498, 4.075], [9.062, 10.198, 4.662], [4.971, 3.245, 1.402], [6.984, 6.415, 6.782], [9.944, 5.585, 10.421], [6.673, 1.7, 10.521], [4.26, 8.746, 4.169], [7.208, 5.575, 0.334], [5.407, 3.253, 6.855], [3.081, 7.957, 2.104], [7.234, 9.984, 1.066], [1.431, 3.409, 3.675], [2.869, 2.469, 8.004], [6.715, 8.707, 7.875], [6.556, 7.707, 4.662], [3.576, 4.352, 3.231], [5.946, 9.778, 5.893], [7.922, 10.155, 9.423], [4.827, 7.599, 6.454], [8.827, 3.793, 1.078], [1.629, 10.031, 1.733], [4.919, 2.976, 9.391], [2.99, 8.964, 10.373], [8.237, 6.569, 8.869], [9.334, 8.608, 8.162], [4.127, 9.672, 7.717], [1.703, 6.118, 6.362], [2.947, 6.529, 4.213], [1.218, 9.181, 8.433], [0.807, 2.084, 1.498], [6.753, 4.501, 8.552], [9.292, 5.854, 5.933], [7.629, 5.776, 3.894], [8.472, 2.223, 8.685], [6.312, 1.383, 2.333], [0.937, 4.829, 1.687]], "Si": [[0.023, 9.928, 0.077], [2.708, 10.406, 4.694], [8.267, 8.255, 6.15], [9.159, 5.9, 2.059], [7.122, 8.071, 10.158]]}}, "run_times": ["tight r²SCAN relaxation in our DFT code, 6 runs (100 atoms): 41 to 103 s each on 16 vCPUs (AMD EPYC).", "r²SCAN relaxations in our DFT code at a strain of each sign, 21 runs (100 atoms): 53 to 383 s each on 16 vCPUs (AMD EPYC, Intel Xeon)."]}